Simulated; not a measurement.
{"subject": "4H-SiC with Al on 6.25% of the Si sites (3.0×10²¹ cm⁻³)", "series": ["Dopants on 6.25% of the Si sites of 4H-SiC (3.0×10²¹ cm⁻³)", "Al on Si in 4H-SiC"], "host": {"name": "4H-SiC", "space_group": "P6_3mc", "conventional_vectors_ang": {"a": [1.539, -2.665, 0.0], "b": [-3.078, 0.0, 0.0], "c": [0.0, 0.0, -10.077]}, "about": "Its lattice was relaxed beforehand in our DFT code, with r²SCAN.", "conduction_edge_at": "M", "valence_edge_at": "Γ"}, "cell": {"about": "One neutral dopant in a periodic cell with the undoped lattice, so the dopants form an ordered array, all of them substitutional, with no pairs, clusters or compensating defects. It doesn't show whether so much can be dissolved, or how much of it would be active in a real sample. In particular, one neutral dopant can't form a negative DX centre by taking another's electron.", "formula": "Si15C16Al", "nearest_dopants_apart_ang": 6.2, "vectors_ang": [[6.156, 0.0, 0.0], [-3.078, 5.331, 0.0], [0.0, 0.0, 10.077]]}, "structure": {"method": "r²SCAN in VASP 6.6.1 (our patched build), on a k-mesh of 4×4×4, shifted off Γ, with our own optimiser. PBEsol first relaxed 12 starts with no symmetry in a cell of 72 atoms: the dopant on each of the 2 distinct sites, and on the best one or two, with its neighbours moved out or in, with a bond broken in either of two ways, and shaken. r²SCAN then relaxed the lowest few there, each with the symmetry that it nearly had, and the best once more with no symmetry and a bond stretched. The lowest, and up to three others that might be lower at this concentration, were then relaxed in this cell. A form with less symmetry is taken only if it's lower by about 0.03 eV. In r²SCAN, a dopant whose valence differs from the replaced atom's began with a moment, and unless one is given lost it, or was lower without it. A hybrid's own relaxation, which wasn't run, might trap a carrier that this leaves free. On a k-mesh of 6×6×6, shifted off Γ, the best form's forces were large, so it was relaxed again there. The other forms' energies are from before that, on the first mesh.", "site": "Si 2b, beside 4 C (hexagonal)", "point_group": "3m", "keeps_the_site's_symmetry": true, "dopant's_move_ang": 0.02, "bonds_ang": ["C 1.958", "C 1.968", "C 1.968", "C 1.968"], "the_replaced_atom's_bonds_ang": ["C 1.886", "C 1.886", "C 1.886", "C 1.895"], "atoms_near_the_dopant_ang": ["Al 0.000 0.000 0.000", "C 0.000 0.000 1.958", "C 1.596 0.922 -0.691", "C -1.596 0.922 -0.691", "C 0.000 -1.843 -0.691", "Si 1.533 0.885 2.505", "Si -1.533 0.885 2.505", "Si 0.000 -1.770 2.505"], "other_forms": [{"energy_over_it_eV": 0.01, "site": "Si 2a, beside 4 C (quasi-cubic)", "point_group": "3m", "keeps_the_site's_symmetry": true, "dopant's_move_ang": 0.02, "bonds_ang": ["C 1.952", "C 1.970", "C 1.970", "C 1.970"]}], "notes": ["Another site or form lies close, and the other methods might prefer it."]}, "lattice_strain": {"method": "r²SCAN in VASP 6.6.1 (our patched build): the doped cell's stress, less the undoped cell's and corrected for the plane waves' cutoff and the forces left on its atoms, over the host's stiffness. This is the strain that would free the cell, to first order, averaged over the dopant's orientations. It includes the free carriers' own effect. The bands below are at the undoped lattice, and the gap's further change is the undoped host's under this strain, in r²SCAN.", "known_error": "Against measured lattices, for 17 dopants in Si, Ge, diamond, GaAs, GaSb and two oxides, the median error in the strain over the dopants' density was 0.25 Å³, or 9%, with every sign right, which passed our check. In those oxides, Nb's in SrTiO₃ was 1% too large, and Sn's in In₂O₃ 37% too small. It has no layered host.", "mean_linear_strain_percent": 0.346, "by_axis_percent": {"across c": 0.271, "along c": 0.496}, "linear_strain_over_the_dopants'_density_ang3": 1.14, "gap's_further_change_eV": -0.019}, "bands": {"method": "Each method is a self-consistent run in VASP 6.6.1 (our patched build) on the structure above, with a Gaussian smearing of 0.08 eV and no spin–orbit coupling. Our own script unfolds its orbitals by projecting them on the host's Bloch states. A doped cell's band edge is where most of the weight of the host's edge state has gone, so the dopant's own states may lie in the gap beyond it. Where the dopant splits degenerate states, an edge or valley is the mean of those that fold onto one k-point of the cell. Changes are from the same cell with no dopant, and an edge's own shift is against the mean potential at the cores of the host's atoms beyond the dopant's neighbours. A share on an atom is that of the weight within all the atoms' spheres. Carriers count as free where over half of their orbital (or 35%, if that gives a whole number of them) lies on the host's few states nearest the edge, or nearly all on its nearest dozen, and the edge itself holds some. Two filled orbitals that share one such state evenly count as one. The plane waves reach 430 eV, with the PAW files Al_GW, C_GW and Si_GW. The undoped host's Fermi surface for that many carriers comes from fine k-meshes of its primitive cell, in the same method, at 0 K, and gives the rigid bands' values. The unfolded band's shift and slope at 4 pairs of k-points then give the values with the dopant, and those with the same carriers in a uniform background in its place. Those points lie away from the array's Bragg planes, on HSE06's surface for the nearest of 0.5, 1, 2 or 3 carriers in the cell. An ordered array also slows an orbital just by mixing in the host's states that it folds nearby, as a random alloy wouldn't. So the slope is divided by that which the same mixture of up to 14 of the nearest would have in the rigid bands. The Fermi level and the edges keep the array's repulsion between those states, except among nearly level ones, whose mean is taken. The optical mass is ne²/ε₀ωp², with ωp unscreened, so a measured plasma edge lies lower by about √ε∞. It has no enhancement by phonons. None of these functionals has the carriers' dynamical screening, which narrows a real doped crystal's gap, and only the hybrid has part of their exchange. The array folds host states near the valence edge onto each other, and the dopant's self-consistent potential mixes them. The scattering potential is the root-mean-square matrix element between those that first become nearly level, about 0.60 eV from the edge and 1.18 Å⁻¹ apart, times the cell's volume. Where a second band is nearly level at the same wavevector, the mean includes the element with it too, which may be zero by symmetry. In the Born approximation the rate of scattering between them goes as its square. It isn't a mobility, and says nothing of scattering between other states. It's left out where the dopant mixes them strongly with further levels.", "known_error": "The masses missed our check against measured plasma energies: for 10 pairs of host and dopant, HSE06's median error was 32%, and the meta-GGAs' 19 to 34%. In HSE06, Mo in In₂O₃ got no mass, and counts as a miss. P in Ge was within 1%, Sn in In₂O₃ about 10% too light, C in GaAs 45% too heavy, and Nb in SrTiO₃ 65% too light. Two labs' masses for Al in ZnO themselves differ by a factor of 1.8. The rise of the absorption edge, or of the Fermi level over the valence edge, missed our check: for 10 donors in oxides and GaN, HSE06's was always above the measured one, by a median of 0.24 eV, or 82%, and the meta-GGAs' by 0.23 to 0.29 eV. It had the right order in 39 of the 41 pairs of one lab's samples that differ by over 0.05 eV. The gap's narrowing by carriers missed our check: for Si in β-Ga₂O₃ and Zn in GaAs, HSE06 gave only about 12% of that inferred from measurements, and the meta-GGAs about 5%. In our tests on F in ZnO and Al in Si, a cutoff of 620 eV with finer grids moved the meta-GGAs' change of gap, Fermi level and mass by at most 1%. For Al in 54 atoms of Si, a finer k-mesh moved HSE06's by 3%, 1% and under 1%. The array's shape matters. For 147 dopants in two shapes of cell, scaled to one concentration, r²SCAN's change of gap differed by a median of 0.012 eV (28% of it), and for one in ten by over 0.04 eV, or more than its own size. Between two shapes of cell, for 120 donors and acceptors in r²SCAN, the dopant's effect on the Fermi level differed by a median of 0.006 eV (2% of its depth), and for one in ten by over 0.04 eV (9%). Its effect on the mass differed by under 4% of the mass for nine in ten.", "HSE06, a screened hybrid": {"k_mesh": "3×3×3, through Γ", "spin": "It was run without spin.", "outcome": "Each dopant gives 1 free hole to the host's valence band, or 3.0×10²¹ cm⁻³.", "undoped_gap_eV": 3.137, "gap_change_eV": -0.219, "conduction_edge": {"shift_eV": 0.126, "weight_kept_percent": 99, "on_the_dopant_percent": 1.7, "split_between": [{"shift_eV": 0.086, "weight_percent": 80}, {"shift_eV": 0.289, "weight_percent": 14}]}, "valence_edge": {"shift_eV": 0.346, "weight_kept_percent": 76, "on_the_dopant_percent": 6.0, "split_between": [{"shift_eV": -0.357, "weight_percent": 22}, {"shift_eV": 0.346, "weight_percent": 76}]}, "free_holes": {"undoped_in_a_uniform_background": {"gap_change_eV": -0.04, "optical_mass_in_electron_masses": 1.01, "unscreened_plasma_energy_eV": 2.03}, "undoped_with_rigid_bands": {"optical_mass_in_electron_masses": 1.08, "optical_mass_by_axis": {"across c": 1.12, "along c": 1.0}, "unscreened_plasma_energy_eV": 1.97, "states_at_the_fermi_level_per_eV_cm3": 1.4e+22}}, "band_at_the_fermi_surface": {"slope_over_the_undoped_band's": 0.89, "at_each_pair_of_k_points": [0.95, 0.8, 0.94, 0.87], "with_only_the_seven_nearest_put_down_to_the_array": 0.83, "with_the_array's_own_slowing": 0.73, "weight_kept_percent": 66, "on_the_dopant_percent": 7.4, "mostly_in_its_shell": "p", "on_the_replaced_atom_when_undoped_percent": 1.8}, "scattering_potential_for_holes_eV_ang3": 78.0, "notes": ["The dopant's effect on the Fermi level's depth is uncertain, as another method's note shows.", "The mass with the dopant is rough, and may change much with the cell, since the band keeps only 66% of its weight at the sampled k-points."]}, "r²SCAN, a meta-GGA": {"k_mesh": "6×6×6, shifted off Γ", "spin": "It was started with a moment, and lost it.", "outcome": "Each dopant gives 1 free hole to the host's valence band, or 3.0×10²¹ cm⁻³.", "undoped_gap_eV": 2.605, "gap_change_eV": -0.08, "conduction_edge": {"shift_eV": 0.136, "weight_kept_percent": 99, "on_the_dopant_percent": 1.7, "split_between": [{"shift_eV": 0.083, "weight_percent": 78}, {"shift_eV": 0.319, "weight_percent": 16}]}, "valence_edge": {"shift_eV": 0.217, "weight_kept_percent": 78, "on_the_dopant_percent": 5.7, "split_between": [{"shift_eV": -0.363, "weight_percent": 21}, {"shift_eV": 0.218, "weight_percent": 78}]}, "free_holes": {"undoped_in_a_uniform_background": {"gap_change_eV": 0.074, "optical_mass_in_electron_masses": 1.13, "unscreened_plasma_energy_eV": 1.92}, "undoped_with_rigid_bands": {"optical_mass_in_electron_masses": 1.12, "optical_mass_by_axis": {"across c": 1.16, "along c": 1.05}, "unscreened_plasma_energy_eV": 1.93, "states_at_the_fermi_level_per_eV_cm3": 1.4e+22}, "rigid_bands'_change_with_spin_orbit_coupling": {"fermi_level's_depth_eV": 0.004, "optical_mass_percent": 0}}, "band_at_the_fermi_surface": {"slope_over_the_undoped_band's": 0.81, "at_each_pair_of_k_points": [0.87, 0.74, 0.85, 0.8], "with_only_the_seven_nearest_put_down_to_the_array": 0.76, "with_the_array's_own_slowing": 0.68, "weight_kept_percent": 67, "on_the_dopant_percent": 7.3, "mostly_in_its_shell": "p", "on_the_replaced_atom_when_undoped_percent": 1.7}, "scattering_potential_for_holes_eV_ang3": 68.0, "notes": ["The dopant's effect on the Fermi level's depth is uncertain. Against the uniform background it's -0.06 eV by the sampled k-points, but -0.01 eV by the two cells' own k-meshes, of a depth of 0.27 eV.", "The mass with the dopant is rough, and may change much with the cell, since the band keeps only 67% of its weight at the sampled k-points."]}, "TASK, a meta-GGA made for band gaps": {"k_mesh": "6×6×6, shifted off Γ", "spin": "It was started with a moment, and lost it.", "outcome": "Each dopant gives 1 free hole to the host's valence band, or 3.0×10²¹ cm⁻³.", "undoped_gap_eV": 2.955, "gap_change_eV": -0.078, "conduction_edge": {"shift_eV": 0.14, "weight_kept_percent": 99, "on_the_dopant_percent": 1.5, "split_between": [{"shift_eV": 0.096, "weight_percent": 85}, {"shift_eV": 0.391, "weight_percent": 10}]}, "valence_edge": {"shift_eV": 0.218, "weight_kept_percent": 78, "on_the_dopant_percent": 5.4, "split_between": [{"shift_eV": -0.385, "weight_percent": 20}, {"shift_eV": 0.223, "weight_percent": 78}]}, "free_holes": {"undoped_in_a_uniform_background": {"gap_change_eV": 0.078, "optical_mass_in_electron_masses": 1.07, "unscreened_plasma_energy_eV": 1.97}, "undoped_with_rigid_bands": {"optical_mass_in_electron_masses": 1.06, "optical_mass_by_axis": {"across c": 1.11, "along c": 0.99}, "unscreened_plasma_energy_eV": 1.98, "states_at_the_fermi_level_per_eV_cm3": 1.4e+22}}, "band_at_the_fermi_surface": {"slope_over_the_undoped_band's": 0.81, "at_each_pair_of_k_points": [0.87, 0.74, 0.85, 0.8], "with_only_the_seven_nearest_put_down_to_the_array": 0.76, "with_the_array's_own_slowing": 0.68, "weight_kept_percent": 68, "on_the_dopant_percent": 6.8, "mostly_in_its_shell": "p", "on_the_replaced_atom_when_undoped_percent": 1.7}, "scattering_potential_for_holes_eV_ang3": 69.0, "notes": ["The dopant's effect on the Fermi level's depth is uncertain. Against the uniform background it's -0.07 eV by the sampled k-points, but -0.01 eV by the two cells' own k-meshes, of a depth of 0.28 eV.", "The mass with the dopant is rough, and may change much with the cell, since the band keeps only 68% of its weight at the sampled k-points."]}, "LAK, a meta-GGA made for gaps and bonding": {"k_mesh": "6×6×6, shifted off Γ", "spin": "It was started with a moment, and lost it.", "outcome": "Each dopant gives 1 free hole to the host's valence band, or 3.0×10²¹ cm⁻³.", "undoped_gap_eV": 3.008, "gap_change_eV": -0.094, "conduction_edge": {"shift_eV": 0.13, "weight_kept_percent": 99, "on_the_dopant_percent": 1.7, "split_between": [{"shift_eV": 0.081, "weight_percent": 79}, {"shift_eV": 0.312, "weight_percent": 15}]}, "valence_edge": {"shift_eV": 0.225, "weight_kept_percent": 77, "on_the_dopant_percent": 5.9, "split_between": [{"shift_eV": -0.368, "weight_percent": 21}, {"shift_eV": 0.228, "weight_percent": 77}]}, "free_holes": {"undoped_in_a_uniform_background": {"gap_change_eV": 0.077, "optical_mass_in_electron_masses": 1.12, "unscreened_plasma_energy_eV": 1.93}, "undoped_with_rigid_bands": {"optical_mass_in_electron_masses": 1.11, "optical_mass_by_axis": {"across c": 1.15, "along c": 1.04}, "unscreened_plasma_energy_eV": 1.94, "states_at_the_fermi_level_per_eV_cm3": 1.4e+22}}, "band_at_the_fermi_surface": {"slope_over_the_undoped_band's": 0.81, "at_each_pair_of_k_points": [0.87, 0.73, 0.85, 0.8], "with_only_the_seven_nearest_put_down_to_the_array": 0.75, "with_the_array's_own_slowing": 0.67, "weight_kept_percent": 66, "on_the_dopant_percent": 7.6, "mostly_in_its_shell": "p", "on_the_replaced_atom_when_undoped_percent": 1.8}, "scattering_potential_for_holes_eV_ang3": 70.0, "notes": ["The dopant's effect on the Fermi level's depth is uncertain. Against the uniform background it's -0.07 eV by the sampled k-points, but -0.01 eV by the two cells' own k-meshes, of a depth of 0.27 eV.", "The mass with the dopant is rough, and may change much with the cell, since the band keeps only 66% of its weight at the sampled k-points."]}}, "run_times": ["PBEsol relaxation of a doped cell in VASP, 12 runs (72 atoms): 121 to 428 s each on 8 vCPUs (AMD EPYC, Intel Xeon).", "r²SCAN relaxation of a doped cell in VASP, 3 runs (72 atoms): 472 to 1,170 s each on 32 vCPUs (AMD EPYC).", "r²SCAN relaxation of a doped cell in VASP, 2 runs (32 atoms): 368 to 377 s each on 8 vCPUs (AMD EPYC).", "r²SCAN bands of the doped cell in VASP, 2 runs (32 atoms): 374 to 574 s each on 16 vCPUs (AMD EPYC).", "r²SCAN relaxation of a doped cell in VASP, 2 runs (32 atoms): 259 to 838 s each on 16 vCPUs (Intel Xeon).", "r²SCAN stress of the doped cell in VASP, 2 runs (32 atoms): 828 to 1,291 s each on 16 vCPUs (AMD EPYC, Intel Xeon).", "r²SCAN stress of the undoped cell in VASP (32 atoms): 356 s on 8 vCPUs (AMD EPYC).", "r²SCAN bands of the undoped cell in VASP (32 atoms): 273 s on 16 vCPUs (AMD EPYC).", "r²SCAN bands of the undoped cell with carriers in a uniform background in VASP (32 atoms): 234 s on 16 vCPUs (AMD EPYC).", "TASK bands of the doped cell in VASP (32 atoms): 504 s on 16 vCPUs (AMD EPYC).", "TASK bands of the undoped cell in VASP (32 atoms): 195 s on 16 vCPUs (AMD EPYC).", "TASK bands of the undoped cell with carriers in a uniform background in VASP (32 atoms): 292 s on 16 vCPUs (AMD EPYC).", "LAK bands of the doped cell in VASP (32 atoms): 573 s on 16 vCPUs (AMD EPYC).", "LAK bands of the undoped cell in VASP (32 atoms): 272 s on 16 vCPUs (AMD EPYC).", "LAK bands of the undoped cell with carriers in a uniform background in VASP (32 atoms): 132 s on 16 vCPUs (AMD EPYC).", "HSE06 bands of the doped cell in VASP (32 atoms): 1,103 s on 32 vCPUs (AMD EPYC).", "HSE06 bands of the undoped cell in VASP (32 atoms): 653 s on 32 vCPUs (AMD EPYC).", "HSE06 bands of the undoped cell with carriers in a uniform background in VASP (32 atoms): 1,009 s on 32 vCPUs (AMD EPYC)."]}